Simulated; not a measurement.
{"formula": "CsPbF3", "space_group": "Pm-3m", "property": "dielectric response", "method": {"name": "r²SCAN perturbation theory, at 0 K", "program": "dft", "known_error": "In our tests of r²SCAN on salts of Pb or Bi, without spin–orbit coupling, no electronic permittivity under 10 was compared with a measurement."}, "notes": ["The indices and the reflectance, at normal incidence, hold well below the gap and above the vibrations, and the polarisability is by Clausius and Mossotti's relation.", "Tensors have x along a and y in the plane of a and b, and a Born tensor is that of the atom at its site's listed position, with a row for each direction of the field.", "The listed frequencies are harmonic, at Γ and transverse, with each degenerate set given once, and a negative one is imaginary. Stability away from Γ wasn't calculated.", "The remaining notes are on the crystal's structure and ground state.", "A real form can lie above another if it is made at high pressure or temperature. DFT can also misrank two forms, as r²SCAN puts rutile above anatase, and hcp Co above bcc.", "Without spin–orbit coupling, the gap in r²SCAN of a halide of Tl or Pb is typically about 10% too narrow.", "With spin–orbit coupling a gap in r²SCAN is usually too narrow, so it needn't be nearer the real one than the gap without."], "caution": "The crystal's structure or ground state is in some doubt; see the notes after the results.", "values": {"static_permittivity": null, "electronic_permittivity": 2.84, "ionic_permittivity": null, "refractive_index": 1.69, "principal_refractive_indices": [1.685, 1.685, 1.685], "birefringence": 0.0, "reflectance_below_the_gap": 0.065, "electronic_polarisability_Å3_per_formula_unit": 10.2, "static_permittivity_tensor": null, "electronic_permittivity_tensor": [[2.84, 0, 0], [0, 2.84, 0], [0, 0, 2.84]], "born_charges_e": [{"site": "Cs", "mean": 1.31}, {"site": "Pb", "mean": 3.27}, {"site": "F", "mean": -1.52, "tensor": [[-3.14, 0, 0], [0, -0.72, 0], [0, 0, -0.72]]}], "infrared_active_frequencies_cm-1": [-67, 49, 160], "permittivity_that_each_adds": null, "other_optical_frequencies_cm-1": [33], "highest_polar_longitudinal_frequency_cm-1": 350}, "structure": {"cell": {"a": 4.832}, "sites": [["Cs", "1a", 0, 0, 0], ["Pb", "1b", 0.5, 0.5, 0.5], ["F", "3c", 0, 0.5, 0.5]], "relaxed_in": "r²SCAN", "starting_structure": "a measured one from the Crystallography Open Database"}, "measured": ["The measured refractive index is 1.599 (Swanson et al., NBS Monograph 25, Section 8, 1970).", "An index that is measured with visible or near-infrared light lies above its long-wavelength limit, and the more so the nearer the light is to the gap."], "ground_state": {"method": "r²SCAN", "program": "dft", "energy_above_hull_meV_per_atom": 13, "magnetic_order": "none"}, "notes_on_the_results": {"notes": ["The static permittivity is too unsure to count as a result. A vibration at Γ is imaginary, at 67i cm⁻¹, so in r²SCAN the crystal would distort, unless zero-point motion or heat holds it. The ions' response holds only at a minimum. Moving the atoms along the vibration at 67i cm⁻¹ would lower the space group to P4mm, R3m or Amm2, or further, depending on how its components are combined. From the electrons and the real vibrations alone, the static permittivity would be 19.6. That leaves out a polar vibration that came out imaginary or at zero, so a real crystal's value may be far higher for a field along that vibration's dipole.", "The lowest optical vibration's kinetic energy is 94% F, and the highest one's 81% F and 18% Pb.", "The structure's symmetry forbids piezoelectricity.", "The remaining notes are on the crystal's structure and ground state.", "The crystal lies 13 meV per atom above another structure of this formula, one built by analogy with a form of CsSnF₃, in space group Pnma."]}, "run_times": {"this_property": ["r²SCAN DFPT Γ-point phonons, permittivity and Born charges with their ground state (5 atoms, 5×5×5 k-mesh, further k-points of its own for the field's response): 38 s on 4 vCPUs (Intel Xeon)."]}}